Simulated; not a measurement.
{"formula": "RbPu2F7", "space_group": "Cmmm", "property": "phonon spectrum", "method": {"name": "harmonic phonons by finite displacements in r²SCAN", "program": "Our DFT code for the forces and phonopy 4.13 for the interpolation, with our own scripts for the force constants and sums", "known_error": "In our tests of r²SCAN, 11 of 136 crystals with a measured structure had an imaginary mode, and in 7 crystals whose lowest mode was at 20i to 73i cm⁻¹, VASP's lay within 9 cm⁻¹ of it."}, "notes": ["The force constants are from frozen waves at 6 distinct wavevectors, on a superlattice that is at least 9 Å across.", "The LO–TO splitting is from Born charges and ε∞ found by perturbation theory in our DFT code with PBEsol+U, on the crystal as relaxed in PBEsol+U, with a U of 4 eV on Pu, so the longitudinal modes and the highest frequency are less sure than the rest.", "The optical frequencies at Γ are without the shift of the longitudinal modes.", "The zone's boundary is listed only where a wave doubles the cell.", "The dispersion's lines are in the reciprocal axes of the conventional cell, and run from Γ up to the wave that doubles the primitive cell. A point with * is interpolated, which is least sure for the lowest branches, and can make a real mode imaginary. At ζ = 0 the longitudinal modes have their shift for that direction. On a superlattice under 10 Å across, a low mode with * can be off by half or more, as one was in our test of HfVGe.", "A negative frequency is an imaginary one.", "Wavevectors q are in the reciprocal axes of the conventional cell. After ≡ comes the shortest equivalent one.", "The vibrations are calculated without spin–orbit coupling, which can shift them with such heavy atoms.", "We haven't tested the vibrations of any compound of Np, Pu, Am or Cm against measurement.", "The remaining notes are on the crystal's structure and ground state.", "A partly filled 5f shell has several states in r²SCAN, and a calculation can end in one that is up to 0.1 eV per atom above the lowest, with another gap and another ranking of the magnetic orders.", "r²SCAN puts the filled 5f levels of plutonium too high and the empty ones too low, so the real gap may be much wider than r²SCAN's, as it was by 1.5 to 2 eV in our tests of three dioxides.", "With spin–orbit coupling a gap in r²SCAN is usually too narrow, so it needn't be nearer the real one than the gap without.", "r²SCAN can choose the wrong magnetic order, or give one to a crystal that really has none."], "caution": "Some of these results are doubtful; see the notes after them.", "values": {"has_imaginary_modes": true, "most_imaginary_frequency_cm-1": -72, "most_imaginary_at": "q = (1, 0, 0) ≡ (0, 1, 0)", "highest_frequency_cm-1": 529, "optical_frequencies_at_gamma_cm-1": [-61, -13, 23, 29, 36, 37, 68, 83, 86, 90, 90, 90, 117, 117, 144, 151, 232, 259, 265, 284, 303, 310, 338, 363, 388, 389, 481], "highest_longitudinal_frequency_at_gamma_cm-1": 505, "frequencies_at_zone_boundary_cm-1": {"q = (1, 0, 0) ≡ (0, 1, 0)": [-72, -19, -18, -12, 25, 25, 40, 51, 65, 78, 83, 85, 86, 91, 105, 111, 119, 129, 156, 218, 266, 267, 297, 329, 330, 347, 388, 389, 431, 478], "q = (1/2, 1/2, 0)": [-71, -21, 18, 20, 33, 34, 45, 46, 64, 74, 75, 88, 103, 105, 105, 109, 122, 133, 138, 246, 253, 291, 306, 317, 333, 348, 389, 389, 410, 485], "q = (0, 0, 1/2)": [-70, -55, -40, -29, 24, 27, 37, 59, 59, 73, 81, 100, 112, 124, 129, 129, 146, 158, 209, 231, 256, 264, 282, 300, 309, 333, 350, 419, 522, 523], "q = (1/2, 1/2, 1/2)": [-69, -39, -33, 12, 27, 30, 37, 50, 51, 92, 100, 104, 104, 115, 120, 129, 131, 184, 189, 243, 243, 287, 301, 316, 323, 330, 342, 414, 515, 526], "q = (1, 0, 1/2) ≡ (0, 1, 1/2)": [-59, -39, -36, 28, 30, 32, 39, 43, 59, 67, 79, 92, 102, 102, 129, 151, 154, 163, 192, 217, 266, 267, 291, 293, 327, 343, 373, 408, 510, 529]}, "dispersion_cm-1": {"(ζ, 0, 0)": {"ζ = 0": [-61, -13, 0, 0, 0, 23, 36, 37, 48, 68, 83, 86, 90, 91, 117, 117, 132, 144, 151, 251, 259, 265, 303, 310, 338, 363, 388, 389, 404, 481], "ζ = 1/2*": [-71, -16, 14, 21, 37, 40, 41, 43, 66, 73, 78, 81, 103, 105, 107, 108, 129, 129, 137, 235, 264, 289, 308, 317, 335, 348, 389, 389, 414, 480], "ζ = 11/12*": [-72, -20, -18, -3, 26, 29, 39, 50, 64, 78, 84, 85, 85, 92, 106, 111, 119, 129, 156, 219, 266, 267, 300, 327, 332, 346, 388, 389, 431, 478], "ζ = 1": [-72, -19, -18, -12, 25, 25, 40, 51, 65, 78, 83, 85, 86, 91, 105, 111, 119, 129, 156, 218, 266, 267, 297, 329, 330, 347, 388, 389, 431, 478]}, "(0, ζ, 0)": {"ζ = 0": [-61, -13, 0, 0, 0, 23, 29, 36, 63, 68, 83, 86, 90, 90, 91, 117, 118, 144, 151, 232, 265, 284, 292, 303, 310, 363, 388, 389, 407, 504], "ζ = 1/2*": [-67, -16, -10, 8, 13, 30, 38, 42, 58, 78, 81, 84, 88, 89, 100, 114, 116, 140, 154, 225, 266, 274, 299, 309, 321, 358, 388, 389, 417, 494], "ζ = 1": [-72, -19, -18, -12, 25, 25, 40, 51, 65, 78, 83, 85, 86, 91, 105, 111, 119, 129, 156, 218, 266, 267, 297, 329, 330, 347, 388, 389, 431, 478]}, "(0, 0, ζ)": {"ζ = 0": [-60, 0, 0, 0, 23, 29, 36, 37, 37, 68, 83, 86, 90, 90, 91, 117, 144, 151, 155, 232, 259, 265, 284, 303, 310, 338, 363, 388, 481, 505], "ζ = 1/4*": [-63, -26, -22, 16, 30, 38, 44, 48, 51, 77, 84, 87, 96, 104, 116, 133, 136, 150, 182, 231, 258, 265, 282, 301, 310, 335, 356, 410, 498, 514], "ζ = 1/2": [-70, -55, -40, -29, 24, 27, 37, 59, 59, 73, 81, 100, 112, 124, 129, 129, 146, 158, 209, 231, 256, 264, 282, 300, 309, 333, 350, 419, 522, 523]}}, "density_of_states": {"bin_width_cm-1": 40, "percent_of_modes": [11, 14, 17, 10, 3, 3, 6, 8, 8, 3, 3, 1, 4, 1], "percent_imaginary": 8.6}, "mean_frequency_cm-1": null, "zero_point_energy_meV_per_atom": null, "vibrational_entropy_J_per_K_mol_atoms": null, "isochoric_heat_capacity_J_per_K_mol_atoms": null}, "structure": {"cell": {"a": 7.351, "b": 11.951, "c": 4.542}, "sites": [["Rb", "2a", 0, 0, 0], ["Pu", "4j", 0, 0.3077, 0.5], ["F", "2c", 0.5, 0, 0.5], ["F", "4i", 0, 0.2899, 0], ["F", "8q", 0.1873, 0.1451, 0.5]], "relaxed_in": "r²SCAN", "starting_structure": "a calculated one from the Alexandria database"}, "ground_state": {"method": "r²SCAN", "program": "our DFT code", "energy_above_hull_meV_per_atom": 81, "magnetic_order": "ferromagnetic"}, "notes_on_the_results": {"notes": ["There are imaginary modes at 6 of the 6 wavevectors that were calculated. The lowest calculated mode is 72i cm⁻¹ at the zone-boundary point q = (1, 0, 0) ≡ (0, 1, 0). It has 98% of its kinetic energy on F, and moves the atoms mostly along c. F moves furthest. So the crystal would distort at 0 K, unless zero-point motion prevents it. Heat can make such a structure stable, which harmonic phonons can't show.", "The sums over the modes don't count as values, since they need every mode to be real. With every imaginary mode, which is 8.6% of all, taken as a real one of the same size, the sums over the zone give a mean frequency of 176 cm⁻¹, a zero-point energy of 32.8 meV per atom, and at 298 K an entropy of 40.4 and a heat capacity of 22.8 J/(K·mol of atoms). The lowest gap in the spectrum runs from 209 to 217 cm⁻¹.", "The forces are those of its calculated ferromagnetic order at 0 K.", "The remaining notes are on the crystal's structure and ground state.", "The ground state's moments on plutonium are the spins alone, without the orbital moments that spin–orbit coupling brings. The real moments on plutonium, and their order, may be quite different, or they may vanish."]}, "run_times": {"this_property": ["Our DFT code, r²SCAN single point (10 atoms, 128 k-points, spin-polarised): 2.0 min on 4 vCPUs (Intel Xeon).", "Our DFT code, r²SCAN single point, 48 runs (spin-polarised): from 1.9 min (10 atoms, 128 k-points) to 33 min (20 atoms, 64 k-points) on 16 vCPUs, summing to 9.2 h.", "Our DFT code, PBEsol+U single point, 5 runs (10 atoms, spin-polarised): from 7 s (24 k-points, light settings) to 58 s (192 k-points) on 4 vCPUs (Intel Xeon), summing to 2.0 min.", "Our DFT code, PBEsol+U search for the lowest filling of the orbitals, 2 runs (10 atoms, 12 k-points, spin-polarised, light settings): 9 to 36 s each on 4 vCPUs (Intel Xeon).", "Our DFT code, PBEsol+U relaxation (10 atoms, 54 k-points, spin-polarised, 7 steps): 91 s on 4 vCPUs (Intel Xeon).", "Our DFT code, PBEsol+U single point with band energies (10 atoms, 192 k-points, bands at 73 k-points, spin-polarised): 26 s on 16 vCPUs (Intel Xeon).", "Our DFT code, PBEsol+U single point with band energies (10 atoms, 192 k-points, bands at 15 k-points, spin-polarised): 39 s on 4 vCPUs (Intel Xeon).", "Our DFT code, PBEsol+U DFPT permittivity and Born charges with their ground state (10 atoms, 48 k-points, spin-polarised): 78 s on 16 vCPUs (Intel Xeon).", "phonopy, phonon spectrum and thermal properties from given force constants (10 atoms): 3 s on 4 vCPUs (AMD EPYC).", "phonopy, phonon density of states from given force constants (10 atoms): 3 s on 4 vCPUs (AMD EPYC).", "phonopy, phonon dispersion from given force constants (10 atoms): 1 s on 4 vCPUs (AMD EPYC).", "Together these used 149 vCPU-hours."]}}